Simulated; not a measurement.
{"formula": "Cs2CuHgBr6", "space_group": "I4/mmm", "property": "refractive index and optical absorption", "method": {"name": "r²SCAN+rVV10 by independent particles, moved to HSE06's gap, without excitons, local fields, phonons or spin–orbit coupling", "program": "dft", "known_error": "We have no test on magnets, and in our tests on 54 other crystals with direct gaps over 1.2 eV, it missed the refractive index measured below the gap by 3% on average."}, "notes": ["The onsets share the error of HSE06's gap. In our tests on 44 magnetic insulators of 3d metals, HSE06 missed the measured gap, mostly an edge of absorption, by 0.7 eV on average, and was usually too wide.", "The remaining notes are on the crystal's structure and ground state.", "Without a U, the gap in r²SCAN+rVV10 of a compound with moments on an open d shell can be several times too narrow.", "r²SCAN+rVV10 can choose the wrong magnetic order, or give one to a crystal that really has none."], "caution": "Some of these results are doubtful; see the notes after them.", "values": {"refractive_index_at_long_wavelengths": 2.2, "electronic_permittivity": 4.84, "refractive_index_at_589_nm": 2.22, "refractive_index_at_589_nm_by_polarisation": {"across c": 2.2, "along c": 2.27}, "birefringence_at_long_wavelengths": 0.128, "birefringence_at_589_nm": 0.103, "abbe_number": null, "onset_of_direct_absorption_at_1_per_μm_eV": 1.64, "onset_above_band_gap_eV": 0.05, "onset_of_direct_absorption_at_10_per_μm_eV": 1.7, "direct_absorption_at_589_nm_per_μm": 0, "efficiency_of_an_ideal_solar_cell_0.5_μm_thick_by_direct_absorption_percent": 24.6}, "structure": {"cell": {"a": 7.7, "c": 10.955}, "sites": [["Cs", "4d", 0, 0.5, 0.25], ["Cu", "2a", 0, 0, 0], ["Hg", "2b", 0, 0, 0.5], ["Br", "4e", 0, 0, 0.271], ["Br", "8h", 0.2234, 0.2234, 0]], "relaxed_in": "r²SCAN+rVV10", "starting_structure": "a calculated one, made by putting other elements into a structure from the Materials Project or the Crystallography Open Database and relaxing it with the learned potential PET-OMat"}, "ground_state": {"method": "r²SCAN+rVV10", "program": "dft", "energy_above_hull_meV_per_atom": 0, "magnetic_order": "antiferromagnetic"}, "notes_on_the_results": {"notes": ["Every transition is moved up by 0.98 eV, which makes the least direct gap 1.64 eV, as in HSE06. The band gap in HSE06 is 1.59 eV, and without phonons nothing is absorbed between the two.", "The transition across r²SCAN+rVV10's least direct gap is weak: its Kane energy 2|p|²/m is 0.16 eV, as a mean over polarisations (0.16 across c and 0.14 along c). No transition at that point up to 3.0 eV higher has a mean Kane energy of 1 eV. But absorption is strong just above that gap, so the transition across the least direct gap doesn't describe the edge.", "The polarisations' onsets lie close together: their spread, from where one reaches 1 per μm to where all do, is 0.02 eV.", "Up to 9 eV, the mean ε₂, smoothed by 0.1 eV, has 5 peaks, of which the lowest in energy and the most prominent are 3.3 at 1.8 eV, 5.0 at 2.6 eV, 3.2 at 4.1 eV and 2.8 at 7.0 eV.", "The mean index rises by 0.3761 from 656 to 486 nm, for an Abbe number of 3.3, which doesn't count, since the crystal absorbs at or near those wavelengths.", "Sunlight (AM1.5G) offers 25.8 mA/cm² above the band gap of 1.59 eV, of which a film 500 nm thick on a mirror, with no reflection at its front, absorbs 20.7. With only the radiative loss of a perfect absorber with that gap, a film's efficiency would be 24.6%. That is as uncertain as the absorption near the edge.", "The shift exceeds the gap that it corrects, so the strength of the absorption near the edge is uncertain. Where that absorption is strong, the index is uncertain too, even at long wavelengths. In a magnet one shift for all transitions is crude, and those within an ion's own shell, which colour many such crystals, are missing. If p, d or f levels of Hg form a band edge, spin–orbit coupling mixes them, which can brighten a weak or forbidden transition, though not one that parity forbids.", "The order of its spins splits polarisations that the given structure makes alike, so the spread of the onsets is unsure, and the birefringence may owe something to that order."]}, "run_times": {"this_property": ["HSE06 single point with band energies (20 atoms, 15 k-points, bands at 9 k-points, spin-polarised): 67 s on 32 vCPUs (Intel Xeon).", "r²SCAN+rVV10 single point with independent-particle optics (20 atoms, 64 k-points, 211 bands, k·p interpolation between the k-points, spin-polarised): 3.0 min on 16 vCPUs (Intel Xeon).", "r²SCAN+rVV10 single point with independent-particle optics (20 atoms, 64 k-points, 1 k-point for the optics, 33 empty bands, spin-polarised): 52 s on 16 vCPUs (Intel Xeon).", "Together these used 98 vCPU-minutes."]}}